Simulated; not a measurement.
{"title": "CH₃F breaking the last Si–O back bond of (*O)SiF₃, on α-cristobalite SiO₂(101) with 4.9 single silanols per nm² (after 2 HF)", "sort": "cleavage of the last back bond", "process": "chemical etching, by neutral molecules or atoms in a vacuum, with no ions, light or solvent", "equation": "(*O)SiF₃ + CH₃F(g) → *OCH₃ + SiF₄(g)", "notation": "A star marks an atom that is bound to the rest of the solid, a dot a dangling bond, and (g) one molecule or atom in the gas.", "surface": "α-cristobalite SiO₂(101) with 4.9 single silanols per nm². On the reacting Si atom, F took the place of OH. The surface had already been through (*O)₃SiF + HF(g) → (*O)₂SiF₂ + *OH. Then came (*O)₂SiF₂ + HF(g) → (*O)SiF₃ + *OH. Each earlier step gave the lowest such product that a search found, whatever its barrier.", "molecules": ["CH₃F, fluoromethane"], "series": [{"series": "A molecule breaks one of a surface atom's bonds (the proton's relay: none; the surface: α-cristobalite SiO₂(101) with 4.9 single silanols per nm²; the site: 1; the bond: to *O (a back bond); the atom's end groups: F₃; the atom's bonds to the solid: 1; the earlier steps: 2 × HF)", "what_changes": "the etchant", "here": "CH₃F"}, {"series": "A molecule breaks one of a surface atom's bonds (the etchant: CH₃F; the proton's relay: none; the atom's end groups: F₃; the atom's bonds to the solid: 1; the earlier steps: 2 × HF; the kind of bond: one to the solid)", "what_changes": "the surface and its site", "here": "α-cristobalite SiO₂(101) with 4.9 single silanols per nm²; site 1; (*O)SiF₃; bond to *O (a back bond)"}, {"series": "A molecule breaks one of a surface atom's bonds (the etchant: CH₃F; the proton's relay: none; the surface: α-cristobalite SiO₂(101) with 4.9 single silanols per nm²; the site: 1; the atom's end groups at first: F; the kind of bond: one to the solid; the earlier steps' gas: HF)", "what_changes": "the number of earlier steps on that atom", "here": "2, (*O)SiF₃, bond to *O (a back bond)"}], "method": {"slab": "The slab was cut from the bulk crystal, with two sheets of tetrahedra. Its lowest layers are held at the bulk's places, and their cut bonds are capped with H. Its top was annealed with the learned potential PET-MAD-S 1.6, and r²SCAN+rVV10 then chose among several forms. For this record DFT relaxed all but the 40 held atoms of the slab's 115 (Si₃₂H₁₇O₆₃F₃), in a periodic cell of 12.86 by 12.86 Å at 99° (1.63 nm²) that is 25 Å high. The cell's sides and the held atoms' places were set beforehand, with our DFT code, another plane-wave PAW code.", "dft": "Plane-wave PAW DFT in VASP 6.6.1, with a cutoff of 500 eV, the Γ point alone, Gaussian smearing of 0.01 eV and a dipole correction. Each gas is one molecule in a box, at the same cutoff. The PAW datasets are VASP's C_GW_new, F_GW_new, H_GW, O_GW_new and Si, whose projectors are applied in real space on slabs. Structures were converged on r²SCAN+rVV10's own forces, to 0.03 eV/Å unless a doubt says otherwise, by our optimiser, in which a learned potential only chooses the next point. Each energy is then a single point from a fresh start, with its total moment held at a whole number. Where a closed shell on a slab had orbitals that polarise easily, or a narrow gap, a start with opposed moments was tried too, and a triplet if that won, if the gap was narrow or, in r²SCAN+rVV10, if one atom had filled and empty levels close together. A molecule with a small gap was tried at other total moments. Other methods began from r²SCAN+rVV10's moments, and on a slab kept an open shell's total. The lowest state is given, and that search can miss a lower one. The values in HSE06-D3(BJ), rev-vdW-DF2 and RPBE are such single points on r²SCAN+rVV10's structures, and not those methods' own minima or saddles. RPBE has no dispersion term, so can put a state that dispersion binds, as it does a large adsorbed molecule, far too high. Short launches in RPBE start each run, seed its spins, and print the charges of r²SCAN+rVV10's orbitals, which they then hold still. Their energies and forces, of which VASP can warn, aren't used. HSE06's exact exchange is on VASP's coarser grid (PRECFOCK = Fast), which by an estimate puts about 1% of such cases off by 0.02 to 0.05 eV, or over 10% of a small value.", "search": "Paths were searched with the potential PET-MAD (PET-MAD-S 1.6, learned from r²SCAN without spin), with D3(BJ) added. From 1 choice of reacting atoms it relaxed 179 poses with the bonds half made, tried to climb from 26 of them to saddles, and drove the bonds from 42 other starts, and found 2 paths, repeats included. 2 of the lowest paths were then tried in DFT. The record gives one that runs downhill from the gas if there is one, and otherwise the lowest, preferring those without side reactions. Each saddle has a negative curvature in DFT, and was followed down on both sides. A lower path, or another reaction altogether, may exist. Any barrier between the gas and the path's start wasn't searched for in DFT. Beside those counts, a second search from 40 new starts, with another learned potential, offered DFT no further path. The lowest product was also sought by a second search, from new starts.", "clusters": "A value “on a cluster” is the slab's in HSE06-D3(BJ), plus the named method's less HSE06-D3(BJ)'s on CH10F4O2Si3, which is cut from each structure around the reacting atoms, with H on its 6 cut bonds. A gas is its own cluster. Those runs are PySCF's, all-electron and scalar-relativistic (X2C), with density fitting and no counterpoise correction. The functionals are in x2c-TZVPPall with added diffuse functions, and the VV10 and rVV10 terms are evaluated on densities that were converged without them. CCSD(T) is on restricted Hartree–Fock orbitals in x2c-TZVPPall, with a frozen core, and without the empty natural orbitals that MP2 and HSE06 hardly fill. MP2 adds those orbitals and the step to x2c-QZVPPall with diffuse functions, without extrapolating. Whatever the cluster leaves out, such as most of a molecule's binding by dispersion, stays the hybrid's. As a test of the cut, the change from r²SCAN+rVV10 to HSE06-D3(BJ) in the reaction energy differs by 0.05 eV between cluster and slab, or 26% of that value. In six steps of deposition, ωB97M-V's values on a cluster lay a mean 0.07 eV (6%) from its values on the whole slab in our DFT code, mostly binding more, and 0.19 eV (25%) for one adsorption.", "zero_point_terms": "They are harmonic, from the vibrations of 11 atoms at and around the reacting bonds, with all the others held. DFT's are from central differences of 0.03 Å, which soften the turning of an X–H, so that a free H₂'s or HF's reads up to about 200i cm⁻¹. "}, "known_errors": ["Where 17 saddles from the same search were set against experiments, mostly for small molecules on silicon and metals, r²SCAN+rVV10's energy from the gas was off by 0.38 eV on average (70% of their mean size), and too low in 16. Against seven measured activation energies of eliminations from silanes, halodisilanes and germanes in the gas, r²SCAN+rVV10 with zero-point terms was off by 0.18 eV on average (8%), and missed our mark on the changes between like reactions (0.28 eV off, or about 100% of their mean size). On those molecules ωB97M-V (7%) and CCSD(T) (5%) met our marks. The highest step of one atom's removal didn't predict the measured activation energies of eight whole etches of Si and SiO₂, and missed our mark. Three of those, all by halogens or their atoms, had a stage for which no path to a stable product was found, and the other five were off by 0.8 eV on average (about 80%). These checks, and any counts of repeated searches, are from calculations in our DFT code, another code. The quickest 26 of 28 steps that were searched afresh in both codes had the same sort of outcome, though in one a search found only a part of the path. Their r²SCAN+rVV10 barriers and other energies differed by a mean 0.018 eV (under 2%), and by at most 0.05 eV but for two reaction energies (0.13 and 0.28 eV), whose searches probably found different products. The other 2 weren't compared.", "In a random 44 steps with a whole barrier, a harder search from another seed moved that by a mean 0.04 eV (3%), and lowered no highest saddle by over 0.05 eV, but in two it found only a barrier 0.3 or 0.5 eV (5 or 48%) higher. Of eight with a partial or stray path, it lowered one by 1.05 eV (75% of those barriers' mean). Of 11 with no barrier, it gave a saddle in one. ", "Energies are electronic ones, extrapolated to no smearing, with no zero-point, thermal or entropy terms and no spin–orbit coupling. They hold for this slab and coverage, and the slab's size wasn't varied for this case.", "A surface that earlier steps prepared may not be in its lowest form. "], "doubts": ["Some of these results are doubtful; see the notes after them."], "reacting_bonds": {"mechanism_searched": "The reacting Si atom gains F, and the O atom from which it parts gains CH₃.", "site_and_mechanism": "directly", "bonds_to_form": ["Si81–F120", "O85–C116"], "bonds_to_break": ["F120–C116", "Si81–O85"]}, "outcome": "One saddle was found on the path.", "values": [{"quantity": "barrier, for a later part of the step", "definition": "The energy of the saddle less that of the adsorbed complex. The path itself starts 0.70 eV above the latter, and no barrier between those two was calculated.", "eV": {"r²SCAN+rVV10": 2.48, "CCSD(T) on a cluster": 2.85, "HSE06-D3(BJ)": 2.82, "rev-vdW-DF2": 2.49, "RPBE": 3.44, "ωB97M-V on a cluster": 2.66}, "agreement": "The slab's 3 methods with dispersion span 0.34 eV, or 14% of r²SCAN+rVV10's value.", "zero_point_term_to_add_eV": {"r²SCAN+rVV10": -0.05}}, {"quantity": "saddle's energy from the gas, for a later part of the step", "definition": "The energy of the saddle less that of the reactants apart. It's negative where the saddle lies below the gas's level.", "eV": {"r²SCAN+rVV10": 2.07, "CCSD(T) on a cluster": 2.51, "HSE06-D3(BJ)": 2.49, "rev-vdW-DF2": 2.15, "RPBE": 3.44, "ωB97M-V on a cluster": 2.31}, "agreement": "The slab's 3 methods with dispersion agree on the sign, and span 0.42 eV, or 20% of r²SCAN+rVV10's value. RPBE, without dispersion, has the same sign as r²SCAN+rVV10.", "zero_point_term_to_add_eV": {"r²SCAN+rVV10": -0.01}}, {"quantity": "reverse barrier, for a part of the step", "definition": "The energy of the saddle less that of the path's end.", "eV": {"r²SCAN+rVV10": 2.37, "CCSD(T) on a cluster": 2.74, "HSE06-D3(BJ)": 2.69, "rev-vdW-DF2": 2.41, "RPBE": 3.35, "ωB97M-V on a cluster": 2.52}, "agreement": "The slab's 3 methods with dispersion span 0.32 eV, or 14% of r²SCAN+rVV10's value.", "zero_point_term_to_add_eV": {"r²SCAN+rVV10": -0.07}}, {"quantity": "adsorption energy", "definition": "The energy of the adsorbed complex less that of the reactants apart. It's negative where the gas binds, before it reacts. Only places near the reacting sites were searched.", "eV": {"r²SCAN+rVV10": -0.41, "CCSD(T) on a cluster": -0.34, "HSE06-D3(BJ)": -0.33, "rev-vdW-DF2": -0.34, "RPBE": -0.01, "ωB97M-V on a cluster": -0.35}, "agreement": "The slab's 3 methods with dispersion agree on the sign, and span 0.08 eV, or 20% of r²SCAN+rVV10's value.", "zero_point_term_to_add_eV": {"r²SCAN+rVV10": 0.04}}, {"quantity": "reaction energy", "definition": "The energy of the products apart less that of the reactants apart. It's negative where the step releases energy. The surface after was relaxed from this path's end, and may not be in its lowest form.", "eV": {"r²SCAN+rVV10": -0.19, "CCSD(T) on a cluster": -0.17, "HSE06-D3(BJ)": -0.13, "rev-vdW-DF2": -0.25, "RPBE": -0.4, "ωB97M-V on a cluster": -0.13}, "agreement": "The slab's 3 methods with dispersion agree on the sign, and span 0.12 eV, or 63% of r²SCAN+rVV10's value. RPBE, without dispersion, has the same sign as r²SCAN+rVV10.", "zero_point_term_to_add_eV": {"r²SCAN+rVV10": 0.03}}, {"quantity": "reaction energy before anything leaves", "definition": "The energy of the path's end less that of the reactants apart.", "eV": {"r²SCAN+rVV10": -0.3, "CCSD(T) on a cluster": -0.23, "HSE06-D3(BJ)": -0.2, "rev-vdW-DF2": -0.26, "RPBE": 0.08, "ωB97M-V on a cluster": -0.21}, "agreement": "The slab's 3 methods with dispersion agree on the sign, and span 0.10 eV, or 33% of r²SCAN+rVV10's value. RPBE, without dispersion, has the opposite sign to r²SCAN+rVV10.", "zero_point_term_to_add_eV": {"r²SCAN+rVV10": 0.06}}, {"quantity": "desorption energy of what leaves", "definition": "The energy of the products apart less that of the path's end. It includes the surface's relaxation afterwards, and no barrier to it was searched for.", "eV": {"r²SCAN+rVV10": 0.11, "CCSD(T) on a cluster": 0.06, "HSE06-D3(BJ)": 0.07, "rev-vdW-DF2": 0.01, "RPBE": -0.48, "ωB97M-V on a cluster": 0.08}, "agreement": "The slab's 3 methods with dispersion agree on the sign, and span 0.10 eV, or 91% of r²SCAN+rVV10's value. RPBE, without dispersion, has the opposite sign to r²SCAN+rVV10.", "zero_point_term_to_add_eV": {"r²SCAN+rVV10": -0.03}}], "notes": ["Where two minima follow each other on the path, the saddle between them wasn't located. They can differ in conformation or in bonding.", "A separate search over sites and conformers found no product of this equation alone that lies more than 0.05 eV below this path's."], "states": {"about": "All of these are r²SCAN+rVV10's, unless a key names another method. An atom's number is its place in the cell, and a bonded neighbour is any atom within about 1.3 times the sum of the covalent radii, which at a saddle can be a mere contact. Energies count from the surface before the step, with any arriving gas far away. An imaginary wavenumber is from DFT's curvature along a direction that the optimiser's model gave, so its size is roughly a lower limit. Stiff vibrations are the harmonic ones above 1300 cm⁻¹, of the atoms around the reacting bonds alone. A slab's gap and edges are those of the whole thin slab at its k-points, surface states and underside included, so they aren't the material's own. Where a molecule has no bound empty level, its LUMO is a state of its box. The dipole is the whole cell's, and is positive where its positive end is on top. Bader's charges are from VASP's smooth valence density, in basins that critic2 found, and in tests lay up to 0.23 e from those of our DFT code (about 6% of Si's, and 10% of H's). ", "in_order": [{"state": "the surface before the step", "is": "a minimum", "lengths_Å": {"Si81–O85": 1.59}, "bonded_neighbours_Å": {"Si81": "F111 1.57, F114 1.57, F112 1.57, O85 1.59", "O85": "Si81 1.59, Si61 1.62"}, "bader_charges_e": {"Si81": 3.28, "O85": -1.62}, "gap_eV": {"r²SCAN+rVV10": 6.63, "HSE06-D3(BJ)": 7.73}, "band_edges_from_the_vacuum_eV": {"r²SCAN+rVV10": {"highest_filled": -8.26, "lowest_empty": -1.62}, "HSE06-D3(BJ)": {"highest_filled": -9.2, "lowest_empty": -1.47}}, "dipole_e_Å": -0.17, "angles_deg": {"Si81–O85–Si61": 147}}, {"state": "the arriving gas", "is": "a molecule of CH₃F", "lengths_Å": {"F120–C116": 1.39}, "stiff_vibrations_per_cm": [1467, 1481, 1483, 3018, 3108, 3110], "bonded_neighbours_Å": {"C116": "H119 1.09, H117 1.09, H118 1.09, F120 1.39", "F120": "C116 1.39"}, "bader_charges_e": {"C116": 0.56, "F120": -0.67}, "homo_lumo_gap_eV": {"r²SCAN+rVV10": 8.3, "HSE06-D3(BJ)": 9.04}}, {"state": "the adsorbed complex", "is": "a minimum off the path, the lowest that was found with the gas whole, which may lie at another site", "energy_eV": -0.41, "lengths_Å": {"F120–C116": 1.41, "F120–H108": 1.84, "F120–H102": 2.07}, "stiff_vibrations_per_cm": [1464, 1475, 1480, 3045, 3150, 3155], "bonded_neighbours_Å": {"H102": "O98 0.97", "H108": "O105 0.97", "C116": "H119 1.09, H118 1.09, H117 1.09, F120 1.41", "F120": "C116 1.41"}, "bader_charges_e": {"H102": 0.69, "H108": 0.67, "C116": 0.47, "F120": -0.67, "sum over the atoms from the gas": 0.02}, "gap_eV": {"r²SCAN+rVV10": 6.58, "HSE06-D3(BJ)": 7.68}, "dipole_e_Å": 0.11}, {"state": "the path's start", "is": "a minimum", "energy_eV": 0.29, "lengths_Å": {"Si81–F120": 2.29, "O85–C116": 3.53, "F120–C116": 1.43, "Si81–O85": 1.68}, "other_bonds_since_the_reactants": "O78–Si81 formed"}, {"state": "the saddle", "is": "a saddle", "energy_eV": 2.07, "lengths_Å": {"Si81–F120": 1.7, "O85–C116": 2.28, "F120–C116": 2.18, "Si81–O85": 1.83}, "angles_deg": {"C116–F120–Si81": 99, "O85–Si81–F120": 83, "F120–C116–O85": 63, "Si81–O85–C116": 92}, "imaginary_wavenumber_per_cm": 415, "stiff_vibrations_per_cm": [1406, 1426, 3112, 3305, 3316], "bonded_neighbours_Å": {"Si81": "F111 1.62, F112 1.63, F114 1.69, F120 1.70, O85 1.83, O78 1.92", "O85": "Si61 1.61, Si81 1.83", "C116": "H117 1.08, H118 1.08, H119 1.08", "F120": "Si81 1.70"}, "bader_charges_e": {"Si81": 3.32, "O85": -1.49, "C116": 0.01, "F120": -0.78}, "gap_eV": {"r²SCAN+rVV10": 2.96, "HSE06-D3(BJ)": 4.27}, "dipole_e_Å": -0.44, "other_bonds_since_the_reactants": "O78–Si81 formed"}, {"state": "intermediate 1", "is": "a minimum", "energy_eV": -0.06, "lengths_Å": {"Si81–F120": 1.59, "O85–C116": 1.45, "F120–C116": 3.0, "Si81–O85": 2.97}, "other_bonds_since_the_reactants": "O78–Si81 formed"}, {"state": "the path's end", "is": "a minimum", "energy_eV": -0.3, "lengths_Å": {"Si81–F120": 1.57, "O85–C116": 1.43, "F120–C116": 3.27, "Si81–O85": 3.92}, "stiff_vibrations_per_cm": [1468, 1491, 1497, 3019, 3097, 3122], "bonded_neighbours_Å": {"Si81": "F111 1.55, F112 1.56, F120 1.57, F114 1.57", "O85": "C116 1.43, Si61 1.62", "C116": "H118 1.09, H117 1.09, H119 1.09, O85 1.43", "F120": "Si81 1.57"}, "bader_charges_e": {"Si81": 3.29, "O85": -1.39, "C116": 0.57, "F120": -0.83}, "gap_eV": {"r²SCAN+rVV10": 6.19, "HSE06-D3(BJ)": 7.19}, "dipole_e_Å": 0.12}, {"state": "the surface after the step", "is": "a minimum", "lengths_Å": {"O85–C116": 1.44}, "stiff_vibrations_per_cm": [1471, 1485, 1489, 3019, 3103, 3127], "bonded_neighbours_Å": {"O85": "C116 1.44, Si61 1.64", "C116": "H118 1.09, H117 1.09, H119 1.09, O85 1.44"}, "bader_charges_e": {"O85": -1.38, "C116": 0.52}, "gap_eV": {"r²SCAN+rVV10": 6.49, "HSE06-D3(BJ)": 7.51}, "band_edges_from_the_vacuum_eV": {"r²SCAN+rVV10": {"highest_filled": -7.75, "lowest_empty": -1.26}, "HSE06-D3(BJ)": {"highest_filled": -8.67, "lowest_empty": -1.17}}, "dipole_e_Å": 0.23}, {"state": "the leaving gas", "is": "a molecule of SiF₄", "lengths_Å": {"Si81–F120": 1.56}, "bonded_neighbours_Å": {"Si81": "F114 1.56, F112 1.56, F111 1.56, F120 1.56", "F120": "Si81 1.56"}, "bader_charges_e": {"Si81": 3.3, "F120": -0.82}, "homo_lumo_gap_eV": {"r²SCAN+rVV10": 10.5, "HSE06-D3(BJ)": 11.51}}]}, "structures": {"about": "Positions in Å of the reacting groups and the atoms that hold them, with the vacuum along +z. The minima and saddles are r²SCAN+rVV10's. The slab is periodic in its plane, so two bonded atoms may be printed a cell apart.", "the path's start": "Si61 7.18 14.27 11.93; O78 3.81 12.90 12.37; Si81 4.70 13.61 13.90; O85 6.02 13.73 12.88; F111 3.98 15.03 13.79; F112 5.58 13.77 15.24; F114 3.48 12.85 14.73; C116 6.11 11.04 15.16; H117 7.10 11.50 15.09; H118 6.15 9.96 15.15; H119 5.57 11.42 16.02; F120 5.38 11.42 14.00", "the saddle": "Si61 7.21 14.23 11.96; O78 3.79 12.84 12.35; Si81 4.63 13.47 13.96; O85 6.20 13.56 13.02; F111 4.15 14.95 13.50; F112 5.36 13.96 15.34; F114 3.15 13.14 14.71; C116 7.24 12.14 14.47; H117 7.93 12.19 13.65; H118 6.91 11.17 14.81; H119 7.16 12.98 15.15; F120 5.10 11.85 14.17", "the path's end": "Si61 7.47 14.12 11.83; O78 3.52 13.25 12.54; Si81 3.92 13.07 15.79; O85 6.54 13.32 12.89; F111 4.58 14.28 15.08; F112 4.55 12.90 17.21; F114 2.38 13.33 15.95; C116 7.06 12.78 14.10; H117 8.08 12.40 13.96; H118 6.43 11.94 14.39; H119 7.07 13.54 14.88; F120 4.10 11.73 15.00"}, "notes_on_the_results": {"doubts": ["The path's start lies 0.70 eV above the adsorbed complex. No path up to it was converged, so a higher saddle may lie there.", "By the path's start Si81, F111, F112 and F114 have already moved by over 1 Å, with O78–Si81 formed. No saddle was located for that, and one may lie higher."]}, "run_times": ["search for the lowest product with the learned potential PET-MAD and D3(BJ), 3 runs (113 to 120 atoms): 474 to 752 s each on 16 vCPUs (AMD EPYC).", "relaxations with the learned potential PET-MAD and D3(BJ) (115 atoms): 637 s on 8 vCPUs (AMD EPYC).", "search for the step's paths with the learned potential PET-MAD and D3(BJ) (120 atoms): 14,481 s on 16 vCPUs (AMD EPYC).", "starts for a second search with the learned potential PET-MAD and D3(BJ) (120 atoms): 480 s on 8 vCPUs (AMD EPYC).", "searches for saddles and their ends with a learned potential, and not DFT (120 atoms): 84 s on one shared H100.", "first guesses at the step's saddles with the learned potential PET-MAD and D3(BJ) (120 atoms): 458 s on 16 vCPUs (AMD EPYC).", "relaxations with a learned potential, and not DFT (115 atoms): 34 s on one shared H100.", "checks of the proposed structures with the learned potential PET-MAD and D3(BJ) (120 atoms): 46 s on 8 vCPUs (AMD EPYC).", "single points of a molecule or a capped cluster in HSE06-D3(BJ), ωB97M-V, r²SCAN+rVV10, in a triple-zeta basis, in PySCF, 7 runs (5 to 20 atoms): 17 to 179 s each on 8 vCPUs (AMD EPYC, Intel Xeon).", "CCSD(T) of a molecule or a capped cluster in a triple-zeta basis, with MP2 in a quadruple-zeta one, in PySCF, 4 runs (15 to 20 atoms): 318 to 1,602 s each on 16 vCPUs (AMD EPYC, Intel Xeon).", "CCSD(T) of a molecule or a capped cluster in a triple-zeta basis, with MP2 in a quadruple-zeta one, in PySCF, 3 runs (5 to 15 atoms): 13 to 95 s each on 8 vCPUs (AMD EPYC, Intel Xeon)."]}